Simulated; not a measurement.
{"formula": "FeRh4ZnAl2", "space_group": "P4/mmm", "property": "magnetocrystalline anisotropy and orbital moments", "method": {"name": "r²SCAN with spin–orbit coupling, in the projected form, by second variation, summed by tetrahedra", "program": "dft", "known_error": "On 20 ferromagnetic metals in our tests, given their measured structures and orders, it had the measured easy direction for 16 and the anisotropy constant within a factor of two for 10, but another order can reverse its sign. r²SCAN has no unique form for spins that can tilt. On 60 random magnets with small cells, in the DFT code but with smearing, older PAW data and coarser k-meshes, the spin–orbit part in its multicollinear form, which we trust less, differed from the projected form's by a median of 21%, and had the other sign for 6. In the projected form, second variation came within 10% of self-consistent runs for 56 of the 58 of those that had both."}, "notes": ["The anisotropy field is 2K/M, the magnetic hardness is √(K/μ₀M²), and the bound on the energy product is for a coercivity as large as that field.", "The anisotropy is for 0 K, and includes the dipolar energy. We haven't tested the orbital moments against measurements.", "The remaining notes are on the crystal's structure and ground state.", "r²SCAN puts the magnetic metals Cr, Fe and Co too low in energy beside many of their compounds, so one that has been made can seem unstable, most of all where that element is among its competing phases.", "r²SCAN can give a metal moments that are too large, or that the real one lacks, and can choose the wrong order."], "values": {"anisotropy_constant_MJ_per_m3": 0.13, "anisotropy_energy_meV_per_magnetic_atom": 0.083, "easy_axis": "c", "direction_is_clear_of_the_k_point_error": true, "anisotropy_field_T": 0.64, "magnetic_hardness_parameter": 0.8, "bound_on_the_energy_product_kJ_per_m3": 49, "spin_magnetisation_T": 0.49, "orbital_moments_μB": {"spins along c": {"Fe": 0.056, "Rh": 0.015}, "spins along a": {"Fe": 0.052, "Rh": 0.015}}}, "structure": {"cell": {"a": 4.214, "c": 5.965}, "sites": [["Fe", "1a", 0, 0, 0], ["Rh", "4i", 0, 0.5, 0.2481], ["Zn", "1d", 0.5, 0.5, 0.5], ["Al", "1b", 0, 0, 0.5], ["Al", "1c", 0.5, 0.5, 0]], "relaxed_in": "r²SCAN", "starting_structure": "a calculated one from the Open Quantum Materials Database"}, "ground_state": {"method": "r²SCAN", "program": "dft", "energy_above_hull_meV_per_atom": 13, "magnetic_order": "ferromagnetic"}, "notes_on_the_results": {"notes": ["Spin–orbit coupling is added to the collinear state by second variation. In r²SCAN the spin moments within atomic spheres are Fe 3.42, Rh 0.33 μB. The magnetic atoms are taken to be those of Fe.", "The easy axis is c. Spins at right angles to it, along a, cost 0.083 meV per magnetic atom more, so K = 0.126 MJ/m³, to within about 0.031 from the k-points and how they are summed.", "In meV per magnetic atom, the energy along a less that along c is made of +0.108 from spin–orbit coupling in second variation with smearing, −0.009 from removing the smearing and −0.016 from the dipolar fields between the atoms (without a sample's shape). Half the change in each element's spin–orbit energy is Fe +0.122, Rh −0.001, Zn −0.007, Al +0.000. That splits what two elements cause together equally between them, and would add up to the first part if second order were exact.", "Orbital moments are means over a site's atoms, projected on orthogonalised (Löwdin) atomic orbitals, in second variation, and positive where parallel to the atom's spin.", "The dipolar part is summed over the spin density of the run without spin–orbit coupling. It leaves out each atom's field on itself, taking an atom to be all the points that lie nearest to it.", "In its projected form, r²SCAN sees the spin density only along the direction that is being tested, so a tilt of the spins away from that direction has no exchange field.", "The finest k-mesh has 4,536 points. The directions' energies are summed on it by tetrahedra, which have no smearing but converge more slowly with the k-mesh. The density, the spin and orbital moments and the elements' shares have a Gaussian smearing of 0.1 eV. The PAW data and the cutoff, of 561 eV, are the defaults of the DFT code."]}, "run_times": {"this_property": ["r²SCAN single point (8 atoms, 567 k-points, spin-polarised): 35 s on 4 vCPUs (Intel Xeon).", "NumPy and SciPy, dipolar sum over the spin density: 6 s on 4 vCPUs (Intel Xeon).", "r²SCAN single point with force-theorem magnetic anisotropy, continued from the converged state (8 atoms, 567 k-points, 4,536-point k-mesh for the non-self-consistent bands, spin-polarised): 5.7 min on 4 vCPUs (Intel Xeon).", "Together these used 25 vCPU-minutes."]}}